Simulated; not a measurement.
{"formula": "YbP", "space_group": "Fm-3m", "property": "the elastic constants, and the bulk, shear and Young's moduli", "method": {"name": "small strains, starting from the crystal as relaxed in OFR2", "program": "VASP 6.6.1", "run_in": "OFR2", "as_run": ["VASP strained the relaxed crystal, in OFR2."], "in_general": "The cell is strained slightly along each independent direction, its atoms are relaxed, and the elastic constants are read from the stresses, in the ground state's own method and magnetic order. The moduli are Hill's means for a dense polycrystal at 0 K. They say how a perfect crystal gives at first, and nothing of when it yields or breaks. Our DFT code, VASP or ABINIT gives the forces and stresses, and our own scripts fit the constants to them. Outside our DFT code they also relax the atoms, and they correct VASP's stress for its cutoff."}, "notes": ["VASP strained the relaxed crystal, in OFR2."], "values": {"bulk_modulus_in_GPa": 79, "shear_modulus_in_GPa": 45, "Young's_modulus_in_GPa": 113}, "structure": {"cell": {"a": 5.555}, "sites": [["Yb", "4a", 0, 0, 0], ["P", "4b", 0.5, 0.5, 0.5]], "relaxed_in": "OFR2", "starting_structure": "a calculated one from the Materials Project"}, "notes_on_the_results": {"notes": ["Elastic constants in GPa (atoms relaxed under strains of about 2%): C₁₁ = 192, C₁₂ = 23.3, C₄₄ = 28.5.", "A polycrystal, by Hill's mean: bulk modulus 79.4 GPa, shear modulus 44.8 GPa, Young's modulus 113 GPa, Poisson's ratio 0.26."]}, "run_times": {"this_calculation": ["The learned potential PET-OMat, finite-difference Hessian to precondition DFT's relaxation, 2 runs (2 atoms): 1 s each on 4 vCPUs (AMD EPYC).", "VASP, OFR2 relaxation in a fixed cell for the elastic constants, 2 runs (2 atoms, 21×21×21 k-mesh, 1 step): 3.6 min each on 32 vCPUs.", "Together these used 3.8 vCPU-hours."]}}